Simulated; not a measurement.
{"formula": "RhIrCuSi", "space_group": "F-43m", "property": "relaxed structure and formation energy", "method": {"name": "r²SCAN", "program": "our DFT code", "known_error": "On alloys and other crystals with few anions or none in our tests, it missed measured formation enthalpies by 0.05 eV per atom and volumes by 1.5% on average. Its competing phases and elements may have used any of our builds. Put on one zero, their energies agreed within 0.13 meV per atom in nine of ten, but about one magnetic run in fifty ended in another state."}, "notes": ["A learned potential took the relaxation's first steps, and DFT finished it. No distortion of lower symmetry was looked for, except any that an order of spins or orbitals brings, so the crystal may be unstable against one.", "The values with spin–orbit coupling rest on a further run, with no atom moved. All the others leave it out. In our tests on six compounds, our DFT code and VASP differed by 0.01 eV per atom on average in the coupling's effect on the formation energy.", "The hull is built from a list of measured and predicted phases of these elements, in the same method. Most of those were relaxed by a learned potential and then loosely by DFT, which in a few left the potential's cell as it was.", "In our tests the cohesive energies of 22 transition metals missed by 0.4 eV per atom on average, and a compound carries its elements' errors in proportion.", "The states at the Fermi level are averaged over about 0.1 eV.", "The formation energy is relative to fcc Rh, fcc Ir, fcc Cu and diamond Si.", "Our list of phases has no other structure of this formula, so none was compared."], "structure": {"cell": {"a": 5.86}, "sites": [["Rh", "4a", 0, 0, 0], ["Ir", "4b", 0.5, 0.5, 0.5], ["Cu", "4c", 0.25, 0.25, 0.25], ["Si", "4d", 0.75, 0.75, 0.75]], "relaxed_in": "r²SCAN", "before_relaxation": {"source": "a calculated one from the Alexandria database", "space_group": "F-43m", "cell": {"a": 5.923}, "sites": [["Rh", "4a", 0, 0, 0], ["Ir", "4b", 0.5, 0.5, 0.5], ["Cu", "4c", 0.25, 0.25, 0.25], ["Si", "4d", 0.75, 0.75, 0.75]]}}, "values": {"formation_energy_eV_per_atom": -0.474, "energy_above_hull_meV_per_atom": 31, "cohesive_energy_eV_per_atom": 5.76, "band_gap_eV": 0.0, "states_at_fermi_level_per_eV_per_atom": 0.3, "unenhanced_sommerfeld_coefficient_mJ_per_K2_per_mol_of_atoms": 0.72, "density_g_per_cm3": 12.77, "volume_Å3_per_atom": 12.58, "magnetic_order": "none", "formation_energy_with_spin_orbit_eV_per_atom": -0.462, "band_gap_with_spin_orbit_eV": 0.0, "states_at_fermi_level_with_spin_orbit_per_eV_per_atom": 0.32, "dimensions_of_bonding": 3, "is_polar": false, "nearest_neighbours_Å": {"Ir–Cu": 2.54, "Rh–Cu": 2.54, "Rh–Si": 2.54}, "neighbours": {"Rh": "4 Cu at 2.54 Å, 4 Si at 2.54 Å and 6 Ir at 2.93 Å", "Ir": "4 Cu at 2.54 Å, 4 Si at 2.54 Å and 6 Rh at 2.93 Å", "Cu": "4 Ir at 2.54 Å, 4 Rh at 2.54 Å and 6 Si at 2.93 Å", "Si": "4 Rh at 2.54 Å, 4 Ir at 2.54 Å and 6 Cu at 2.93 Å"}, "lowest_mixture_of_other_formulas": [{"formula": "RhIr2Si2", "space_group": "P-3m1", "share_of_atoms": 0.417, "formation_energy_eV_per_atom": -0.753, "structure_is_from": "Alexandria"}, {"formula": "Rh2CuSi", "space_group": "Fm-3m", "share_of_atoms": 0.333, "formation_energy_eV_per_atom": -0.574, "structure_is_from": "the Materials Project"}, {"formula": "Cu", "share_of_atoms": 0.167}, {"formula": "Ir", "share_of_atoms": 0.083}], "energy_above_that_mixture_meV_per_atom": 31}, "notes_on_the_results": {"notes": ["No lower state came from starting with parallel spins."]}, "run_times": {"relaxation_and_ground_state": ["The learned potential PET-MAD, first guess at the structure, which DFT may not use (4 atoms): 8 s on 4 vCPUs (AMD EPYC).", "Our DFT code, r²SCAN single point, 4 runs (4 atoms): from 5 s to 7 s (both of those: 9×9×9 k-mesh, spin-polarised, light settings) on 4 vCPUs (AMD EPYC), summing to 24 s.", "Our DFT code, r²SCAN relaxation, 2 runs (4 atoms): 6 s (9×9×9 k-mesh, 5 steps) and 16 s (16×16×16 k-mesh, 4 steps) on 4 vCPUs (AMD EPYC).", "Our DFT code, r²SCAN single point with band energies (4 atoms, 1,024 k-points, bands at 145 k-points): 10 s on 4 vCPUs (AMD EPYC).", "Our DFT code, r²SCAN single point with density of states (4 atoms, 14×14×14 k-mesh): 12 s on 4 vCPUs (AMD EPYC).", "Our DFT code, r²SCAN+SOC single point with density of states (4 atoms, 14×14×14 k-mesh): 9 s on 16 vCPUs (AMD EPYC).", "Together these used 7.5 vCPU-minutes."]}}